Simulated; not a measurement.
{"series": "Guests making the same hops into vacancies of amorphous TiSi, in which only the guest changes", "guest": "Cu", "host": "amorphous TiSi", "what": "One Cu atom on a site of Ti, hopping into a vacancy of that site's element beside it. A real glass needn't diffuse by vacancies, which can close up, above all when it's warm.", "method": "Plane-wave PAW DFT in our DFT code, in neutral cells at the host's own lattice, with a Gaussian smearing of 0.1 eV and no vibrational terms. r²SCAN relaxed the atoms to about 0.025 eV/Å, and ran climbing-image elastic bands to 0.06, at the one k-point (¼, ¼, ¼) and without the program's default test that a top has only one unstable direction. Its energies are single points with a search for lower electronic states, on a shifted 2×2×2 mesh, with a smooth cutoff centred on 510 eV, and are extrapolated to no smearing. PBEsol and RPBE have the same structures, scaled to the host's volume in that functional, with no relaxation or search of their own, so a very low barrier can come out negative. They start from r²SCAN's state, or for a foreign guest from V to Ni afresh, with a moment on it.", "search": "The learned potential PET-MAD-S 1.6 tried 24 random vacancies, each with up to three of its nearest like atoms. 23 stayed open at both ends of a hop with a barrier, and each took its easiest such hop. r²SCAN ran 12 of them for the host's own atom, and these are among those that it confirmed. So they aren't a fair sample of all its sites, and probably favour that atom over a guest. A guest starts from that atom's band. The potential also relaxed three bowed paths for it, and r²SCAN ran the lowest that went another way, if that was about as low. Other neighbours' hops, and the vacancy's way back round the guest, weren't tried.", "definitions": "The substitution energy is that of exchanging a host atom for the guest, with both elements as reservoirs. It and the binding count from any lower state to which the host relaxed once its atom was put back (host_settled_by_eV). A vacancy's formation energy is against its own element too. The binding is positive where the guest makes the vacancy cheaper to form. The barrier is the path's top over its start. The activation over the host's own atom is the guest's barrier, less that atom's on the same hop and less the binding. An element's reference is its crystal, relaxed in each functional: face-centred cubic Cu; hexagonal close-packed Ti. A rate is (kT/h) exp(−barrier/kT), with that prefactor assumed, for a guest that is already at the start. It ignores the hop back, and so is no rate of diffusion. Neighbours lie within 0.45 Å of the sum of the two covalent radii. Charges and volumes are Bader's, and are null where the program warned of unstable basins at or beside the guest, and for Be, whose charges proved erratic. Moments are Hirshfeld's, and in a host that is otherwise no magnet a small one on the cell alone may be an artefact. atoms_near lists those within 3.6 Å of the guest, by their x, y and z from it in Å. band is at the one k-point, and gives each image's distance of the guest from its start in Å, and its energy in eV. Of the other bands, an unfinished one was usually stopped as too high, so its top is no saddle, and one to no well ends under 0.05 eV below its top. band's_warnings are the program's own codes. estimated_change_at_a_relaxed_volume_eV comes from the pressures and the bulk modulus, and isn't included in any value.", "lab_check": "This sort of host hasn't been checked. In metallic glasses, changes between guests in the main method's mean activation over the host's own atom missed those in measured activation energies of diffusion by 105% of their size.", "known_errors": "Sites differ, and one guest's barriers in one host scatter by a median 60% of their mean. A missed path leaves a barrier too high. Twice as many bowed paths from another seed moved 48 barriers by a mean of 0.000 eV (0.0% of their mean size). Going from the one k-point to the mesh moved 1309 barriers of voids and vacancies by a mean of 0.05 eV (5% of their mean size), and a 3×3×3 mesh then moved 16 voids' barriers by a mean of 0.02 eV (1% of their mean size). VASP's r²SCAN, on the same structures, differed from 23 barriers by a mean of 0.005 eV (0.5% of their mean size). The test of a top's order left 13 voids' barriers unchanged, 12 of them in metallic glasses. Three more, in trial cells of nitrides, gave no comparison, as the repeat found a lower start. No larger cell was tried.", "the_host": {"cells": "3 periodic cells with no surface, chosen from four or five for a low energy and no strong Bragg peak, though so small a cell can be partly ordered or demixed. Learned potentials quenched them from the melt (NEP89, under 1 GPa, at about 2, 10 and 30 K/ps). The learned PET-MAD-S 1.6 annealed each briefly and kept whichever of 450 or more local disturbances, swaps of unlike atoms among them, lowered it, and r²SCAN relaxed it to about zero stress. Such a glass can still settle further, and a deposited film can be more porous, less pure or crystalline.", "atoms_in_a_cell": {"Si": 54, "Ti": 54}, "in_r²SCAN_without_spin": {"density_g_cm3": 4.21, "one_cell's_rough_bulk_modulus_GPa": 140, "states_at_the_Fermi_level_per_eV_and_atom": 0.58, "mean_Bader_charges_e": {"Si": -1.16, "Ti": 1.16}}}, "over_the_hops": {"on_Ti_sites": {"substitution_energy_eV": {"count": 4, "mean": {"PBEsol": 1.49, "RPBE": 1.37}, "r²SCAN's_range": [1.15], "r²SCAN's_standard_error": 0.2, "methods'_agreement_beyond_0.05_eV": {"on_each_member's_sign": {"agree": 4, "disagree": 0}, "on_each_pair's_order": {"agree": 6, "disagree": 0}}}, "binding_to_the_vacancy_eV": {"count": 3, "mean": {"r²SCAN": -0.09, "PBEsol": -0.1, "RPBE": -0.09}, "r²SCAN's_range": [-0.4, 0.47], "r²SCAN's_standard_error": 0.28, "methods'_agreement_beyond_0.05_eV": {"on_each_member's_sign": {"agree": 3, "disagree": 0}, "on_each_pair's_order": {"agree": 2, "disagree": 0, "too_close_to_tell": 1}}}, "barrier_eV": {"count": 4, "mean": {"r²SCAN": 0.16, "PBEsol": 0.16, "RPBE": 0.13}, "r²SCAN's_range": [0.09, 0.24], "r²SCAN's_standard_error": 0.03, "methods'_agreement_beyond_0.05_eV": {"on_each_member's_sign": {"agree": 3, "disagree": 0, "too_close_to_tell": 1}, "on_each_pair's_order": {"agree": 3, "disagree": 1, "too_close_to_tell": 2}}}, "activation_over_the_host's_own_atom_eV": {"count": 3, "mean": {"r²SCAN": -0.58, "PBEsol": -0.48, "RPBE": -0.52}, "r²SCAN's_range": [-0.92, -0.26], "r²SCAN's_standard_error": 0.19, "methods'_agreement_beyond_0.05_eV": {"on_each_member's_sign": {"agree": 3, "disagree": 0}, "on_each_pair's_order": {"agree": 3, "disagree": 0}}}}}, "hops": [{"hop": 1, "cell": 1, "between_sites_of": "Ti", "barrier_eV": {"r²SCAN": 0.13, "PBEsol": 0.17, "RPBE": 0.1}, "end_over_start_eV": {"r²SCAN": -0.22, "PBEsol": -0.14, "RPBE": -0.18}, "substitution_energy_eV": {"r²SCAN": 1.15, "PBEsol": 1.1, "RPBE": 0.97}, "binding_to_the_vacancy_eV": {"r²SCAN": -0.4, "PBEsol": -0.4, "RPBE": -0.36}, "activation_over_the_host's_own_atom_eV": {"r²SCAN": -0.26, "PBEsol": -0.26, "RPBE": -0.24}, "barrier_of_the_host's_own_atom_eV": {"r²SCAN": 0.79, "PBEsol": 0.83, "RPBE": 0.7}, "vacancy's_formation_energy_with_no_guest_eV": {"r²SCAN": 2.57, "PBEsol": 2.69, "RPBE": 2.38}, "log10_of_the_hop's_rate_per_s": {"100 °C": {"r²SCAN": 11.2, "PBEsol": 10.6, "RPBE": 11.5, "spread": 0.9}, "400 °C": {"r²SCAN": 12.2, "PBEsol": 11.9, "RPBE": 12.4, "spread": 0.5}}, "in_r²SCAN": {"with_no_vacancy": {"distance_from_the_site_Å": 0.4, "neighbours": {"Si": {"count": 4, "shortest_Å": 2.47, "mean_Å": 2.63}, "Ti": {"count": 6, "shortest_Å": 2.63, "mean_Å": 2.83}}, "charge_e": -0.41, "volume_Å³": 14.8, "moment_μB": 0.0}, "at_the_start": {"neighbours": {"Si": {"count": 3, "shortest_Å": 2.43, "mean_Å": 2.57}, "Ti": {"count": 6, "shortest_Å": 2.68, "mean_Å": 2.88}}, "charge_e": -0.3, "volume_Å³": 15.2, "moment_μB": 0.0}, "at_the_top": {"neighbours": {"Si": {"count": 3, "shortest_Å": 2.42, "mean_Å": 2.47}, "Ti": {"count": 4, "shortest_Å": 2.74, "mean_Å": 2.91}}, "charge_e": -0.2, "volume_Å³": 15.9, "moment_μB": 0.0, "atoms_near": "Si 1.37 -1.30 1.51; Si -0.20 -2.46 -0.14; Si 1.59 1.83 -0.65; Ti 1.06 1.61 1.94; Ti -1.96 -1.23 -1.59; Ti -0.59 2.08 -2.02; Si -2.26 -1.70 1.19; Si -0.12 -0.14 -3.08; Ti -0.74 -0.51 3.02; Si -1.71 1.79 2.32; Ti -3.40 0.66 0.89"}, "moving_most_across_the_top": "the guest", "at_the_end": {"neighbours": {"Si": {"count": 4, "shortest_Å": 2.41, "mean_Å": 2.48}, "Ti": {"count": 5, "shortest_Å": 2.76, "mean_Å": 2.92}}, "charge_e": -0.17, "volume_Å³": 14.8, "moment_μB": 0.0}, "jump_Å": 3.31, "neighbours_left_behind": 7, "other_atoms_that_moved_over_1_Å": [], "band": [[0.0, 0.0], [0.6, 0.03], [1.1, 0.11], [1.7, -0.08], [2.2, -0.26], [2.3, -0.4], [2.8, -0.24], [3.3, -0.22]], "band's_warnings": ["neb_end_point"], "moved_with_spin": false, "rise_in_the_cell's_pressure_from_start_to_top_GPa": 0.05, "estimated_change_at_a_relaxed_volume_eV": {"barrier": 0.0}}}, {"hop": 2, "cell": 1, "between_sites_of": "Ti", "doubts": ["At the start, the guest lies over 1 Å from its place in the hop of the host's own atom.", "Some of these results are doubtful; see the notes after them."], "barrier_eV": {"r²SCAN": 0.24, "PBEsol": 0.34, "RPBE": 0.23}, "end_over_start_eV": {"r²SCAN": 0.16, "PBEsol": 0.34, "RPBE": 0.2}, "substitution_energy_eV": {"r²SCAN": 1.73, "PBEsol": 1.58, "RPBE": 1.53}, "binding_to_the_vacancy_eV": {"r²SCAN": 0.47, "PBEsol": 0.48, "RPBE": 0.41}, "activation_over_the_host's_own_atom_eV": {"r²SCAN": -0.92, "PBEsol": -0.62, "RPBE": -0.76}, "barrier_of_the_host's_own_atom_eV": {"r²SCAN": 0.69, "PBEsol": 0.48, "RPBE": 0.59}, "vacancy's_formation_energy_with_no_guest_eV": {"r²SCAN": 2.22, "PBEsol": 2.21, "RPBE": 2.04}, "log10_of_the_hop's_rate_per_s": {"100 °C": {"r²SCAN": 9.7, "PBEsol": 8.3, "RPBE": 9.8, "spread": 1.5}, "400 °C": {"r²SCAN": 11.4, "PBEsol": 10.6, "RPBE": 11.4, "spread": 0.8}}, "in_r²SCAN": {"with_no_vacancy": {"distance_from_the_site_Å": 0.5, "neighbours": {"Si": {"count": 6, "shortest_Å": 2.4, "mean_Å": 2.59}, "Ti": {"count": 5, "shortest_Å": 2.7, "mean_Å": 2.98}}, "charge_e": -0.15, "volume_Å³": 13.1, "moment_μB": 0.0}, "at_the_start": {"neighbours": {"Si": {"count": 6, "shortest_Å": 2.45, "mean_Å": 2.54}, "Ti": {"count": 3, "shortest_Å": 2.79, "mean_Å": 2.85}}, "charge_e": -0.15, "volume_Å³": 13.7, "moment_μB": 0.0, "atoms_near": "Si 0.54 -0.03 -2.39; Si 1.05 2.06 -0.80; Si -1.85 1.10 1.30; Si 0.72 -2.20 0.99; Si -2.02 -1.63 0.02; Si 1.50 -0.32 2.22; Ti 0.43 2.02 1.88; Ti -0.99 -0.90 2.55; Ti 0.15 -2.44 -1.54; Si -1.77 -0.55 -2.84; Ti -1.57 3.02 -0.36; Si -3.25 1.03 -0.61"}, "at_the_top": {"neighbours": {"Si": {"count": 6, "shortest_Å": 2.38, "mean_Å": 2.53}, "Ti": {"count": 3, "shortest_Å": 2.79, "mean_Å": 2.97}}, "charge_e": -0.17, "volume_Å³": 13.6, "moment_μB": 0.0, "atoms_near": "Si -1.16 0.26 -2.07; Si -1.21 -1.73 1.26; Si -0.59 2.38 -0.22; Si 2.13 -0.80 0.99; Si 1.08 -2.32 -0.78; Si -0.11 -0.10 2.71; Ti 1.58 1.78 1.46; Ti -1.44 -2.18 -1.18; Si 2.16 1.21 -1.49; Ti 0.89 -0.87 -3.02; Ti -1.20 2.26 2.38"}, "moving_most_across_the_top": "Si, 2.9 Å from the guest", "at_the_end": {"neighbours": {"Si": {"count": 5, "shortest_Å": 2.39, "mean_Å": 2.46}, "Ti": {"count": 4, "shortest_Å": 2.82, "mean_Å": 2.92}}, "charge_e": -0.22, "volume_Å³": 13.9, "moment_μB": 0.0}, "jump_Å": 2.64, "neighbours_left_behind": 7, "other_atoms_that_moved_over_1_Å": ["Si 1.1"], "band": [[0.0, 0.0], [0.4, 0.08], [0.8, 0.18], [1.1, 0.19], [1.5, 0.18], [1.7, 0.2], [1.7, 0.24], [1.8, 0.21], [2.1, 0.2], [2.4, 0.16], [2.6, 0.13]], "moved_with_spin": false, "rise_in_the_cell's_pressure_from_start_to_top_GPa": 0.36, "estimated_change_at_a_relaxed_volume_eV": {"barrier": 0.03}}, "notes_on_the_results": {"doubts": ["The motion across the top is chiefly that of other atoms, so the barrier of the hopping atom's own step may differ."]}}, {"hop": 3, "cell": 2, "between_sites_of": "Ti", "doubts": ["Some of these results are doubtful; see the notes after them."], "barrier_eV": {"r²SCAN": 0.19, "PBEsol": 0.12, "RPBE": 0.12}, "end_over_start_eV": {"r²SCAN": 0.0, "PBEsol": -0.04, "RPBE": -0.01}, "substitution_energy_eV": {"r²SCAN": 1.29, "PBEsol": 1.29, "RPBE": 1.16}, "binding_to_the_vacancy_eV": {"r²SCAN": -0.34, "PBEsol": -0.38, "RPBE": -0.32}, "activation_over_the_host's_own_atom_eV": {"r²SCAN": -0.56, "PBEsol": -0.55, "RPBE": -0.56}, "barrier_of_the_host's_own_atom_eV": {"r²SCAN": 1.09, "PBEsol": 1.05, "RPBE": 1.0}, "vacancy's_formation_energy_with_no_guest_eV": {"r²SCAN": 1.97, "PBEsol": 2.03, "RPBE": 1.84}, "log10_of_the_hop's_rate_per_s": {"100 °C": {"r²SCAN": 10.4, "PBEsol": 11.3, "RPBE": 11.2, "spread": 0.9}, "400 °C": {"r²SCAN": 11.7, "PBEsol": 12.3, "RPBE": 12.2, "spread": 0.6}}, "in_r²SCAN": {"with_no_vacancy": {"distance_from_the_site_Å": 0.3, "neighbours": {"Si": {"count": 5, "shortest_Å": 2.4, "mean_Å": 2.58}, "Ti": {"count": 8, "shortest_Å": 2.81, "mean_Å": 3.04}}, "charge_e": -0.29, "volume_Å³": 14.7, "moment_μB": 0.0}, "at_the_start": {"neighbours": {"Si": {"count": 5, "shortest_Å": 2.37, "mean_Å": 2.53}, "Ti": {"count": 6, "shortest_Å": 2.81, "mean_Å": 3.01}}, "charge_e": -0.21, "volume_Å³": 14.9, "moment_μB": 0.0, "atoms_near": "Si 2.14 -0.11 -1.01; Si -1.13 1.49 -1.58; Si -1.90 1.47 0.68; Si -1.14 -1.66 -1.51; Ti -2.60 -0.96 0.45; Si 2.40 1.03 1.05; Ti 0.32 -0.06 -2.88; Ti 0.36 2.60 1.53; Ti 0.99 -0.09 2.90; Ti 1.33 2.42 -1.37; Ti 1.33 -2.38 -1.63; Si -1.40 -1.23 2.89; Ti 2.91 -1.59 1.05"}, "at_the_top": {"neighbours": {"Si": {"count": 3, "shortest_Å": 2.43, "mean_Å": 2.58}, "Ti": {"count": 5, "shortest_Å": 2.74, "mean_Å": 2.94}}, "charge_e": -0.13, "volume_Å³": 15.1, "moment_μB": 0.0, "cell's_moment_μB": 0.6, "atoms_near": "Si 1.97 0.59 -1.29; Si -1.26 -1.03 -1.83; Ti -2.73 -0.16 0.03; Ti 0.93 0.63 2.63; Si -1.43 -0.52 2.43; Ti 1.24 -1.70 -1.97; Si -1.17 2.09 -1.72; Si 2.30 1.75 0.75; Ti 2.78 -0.88 0.73; Si -2.11 2.23 0.41; Ti 0.21 0.62 -3.17; Si 1.21 -2.98 0.49; Si 1.37 -1.85 2.64; Ti 0.25 3.31 1.19"}, "moving_most_across_the_top": "the guest", "at_the_end": {"neighbours": {"Si": {"count": 4, "shortest_Å": 2.43, "mean_Å": 2.56}, "Ti": {"count": 4, "shortest_Å": 2.78, "mean_Å": 2.84}}, "charge_e": -0.19, "volume_Å³": 15.2, "moment_μB": 0.0, "cell's_moment_μB": 0.8}, "jump_Å": 1.8, "neighbours_left_behind": 7, "other_atoms_that_moved_over_1_Å": [], "band": [[0.0, 0.0], [0.2, 0.03], [0.6, 0.14], [0.8, 0.16], [1.1, 0.13], [1.5, 0.0], [1.8, -0.04]], "moved_with_spin": false, "rise_in_the_cell's_pressure_from_start_to_top_GPa": -0.15, "estimated_change_at_a_relaxed_volume_eV": {"barrier": -0.01}}, "notes_on_the_results": {"doubts": ["At the end, the guest lies over 1 Å from its place in the hop of the host's own atom."]}}, {"hop": 4, "cell": 3, "between_sites_of": "Ti", "no_binding": "The guest's places with and without the vacancy are 1.1 Å apart, so the difference between two sites might count as binding.", "barrier_eV": {"r²SCAN": 0.09, "PBEsol": 0.03, "RPBE": 0.07}, "end_over_start_eV": {"r²SCAN": -0.46, "PBEsol": -0.46, "RPBE": -0.41}, "substitution_energy_eV": {"PBEsol": 2.0, "RPBE": 1.8}, "barrier_of_the_host's_own_atom_eV": {"r²SCAN": 1.08, "PBEsol": 1.18, "RPBE": 1.02}, "vacancy's_formation_energy_with_no_guest_eV": {"r²SCAN": 2.47, "PBEsol": 2.56, "RPBE": 2.29}, "log10_of_the_hop's_rate_per_s": {"100 °C": {"r²SCAN": 11.7, "PBEsol": 12.5, "RPBE": 12.0, "spread": 0.8}, "400 °C": {"r²SCAN": 12.5, "PBEsol": 12.9, "RPBE": 12.6, "spread": 0.4}}, "in_r²SCAN": {"with_no_vacancy": {"distance_from_the_site_Å": 0.7, "neighbours": {"Si": {"count": 5, "shortest_Å": 2.43, "mean_Å": 2.5}, "Ti": {"count": 4, "shortest_Å": 2.99, "mean_Å": 3.06}}, "charge_e": -0.12, "volume_Å³": 14.7, "moment_μB": 0.0}, "at_the_start": {"neighbours": {"Si": {"count": 3, "shortest_Å": 2.4, "mean_Å": 2.5}, "Ti": {"count": 4, "shortest_Å": 2.75, "mean_Å": 2.94}}, "charge_e": -0.15, "volume_Å³": 15.8, "moment_μB": 0.0}, "at_the_top": {"neighbours": {"Si": {"count": 3, "shortest_Å": 2.39, "mean_Å": 2.55}, "Ti": {"count": 3, "shortest_Å": 2.79, "mean_Å": 3.05}}, "charge_e": 0.0, "volume_Å³": 16.0, "moment_μB": 0.0}, "moving_most_across_the_top": "the guest", "at_the_end": {"neighbours": {"Si": {"count": 6, "shortest_Å": 2.51, "mean_Å": 2.58}, "Ti": {"count": 5, "shortest_Å": 2.85, "mean_Å": 3.14}}, "charge_e": -0.07, "volume_Å³": 15.1, "moment_μB": 0.0}, "jump_Å": 2.8, "neighbours_left_behind": 4, "other_atoms_that_moved_over_1_Å": [], "band": [[0.0, 0.0], [0.1, 0.02], [0.5, 0.09], [0.9, 0.12], [1.3, 0.04], [1.7, -0.16], [2.1, -0.36], [2.5, -0.45], [2.8, -0.49]], "other_bands'_tops_eV": ["0.23"], "moved_with_spin": false, "rise_in_the_cell's_pressure_from_start_to_top_GPa": -0.19, "estimated_change_at_a_relaxed_volume_eV": {"barrier": 0.0}}}], "run_times": ["r²SCAN relaxations and elastic bands in our DFT code, for a hop into a vacancy, 8 runs (107 atoms): 22 to 51 s each on one H200.", "searches for lower electronic states, and single points in r²SCAN, PBEsol and RPBE, in our DFT code, 14 runs (107 to 108 atoms): 31 to 122 s each on one H200.", "a search for paths on the learned potential PET-MAD-S 1.6, 4 runs (107 atoms): 191 to 558 s each on 4 vCPUs (AMD EPYC).", "r²SCAN relaxations in our DFT code, of a guest on the host's site, 4 runs (108 atoms): 94 to 154 s each on 8 vCPUs (AMD EPYC).", "r²SCAN relaxation of an element's crystal in our DFT code, 2 runs (1 to 2 atoms): 9 to 12 s each on 8 vCPUs (AMD EPYC).", "PBEsol relaxation of an element's crystal in our DFT code, 2 runs (1 to 2 atoms): 7 to 8 s each on 8 vCPUs (AMD EPYC).", "RPBE relaxation of an element's crystal in our DFT code, 2 runs (1 to 2 atoms): 8 s each on 8 vCPUs (AMD EPYC).", "searches for lower electronic states, and single points in r²SCAN, PBEsol and RPBE, in our DFT code (108 atoms): 35 s on one H100."]}